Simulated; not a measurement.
{"fragment": "CH3Br", "formula": "CH3Br", "face": "β-Mo₂N(001)", "about": "Part of a network of reactions for the thermal atomic layer deposition of Mo2N on itself. The slab was cut from the crystal at rev-vdW-DF2's lattice (a = 4.244, c = 7.987 Å), and is 10.3 Å thick, with its lowest 67% of atoms held and Mo and N outermost. In rev-vdW-DF2 it had the lowest surface energy of 12 endings with the film's own formula, of 8 low-index faces that aren't polar, each in its smallest cell. In rev-vdW-DF2's tests of this slab with Cl, CO and an adatom, a finer k-mesh than the energies' moved an energy of adsorption by up to 0.03 eV (1.3%), a wider cell (where the site was the same) by 0.01 eV (0.4%), and more held layers by 0.01 eV (0.6%), where the percentages are of those energies' mean size. In rev-vdW-DF2 3.5% of the bulk crystal's phonon modes are imaginary, down to 125i cm⁻¹, so it may distort, though this slab didn't. By that functional's static energies this ending would take up more N wherever the film is stable, so a lone fragment here binds to a face that would probably be partly covered. Vibrations are taken on a rigid slab, so by the reduced mass the stretch of a bond to one of its N, other than H's, can be a quarter or more too low. The film is taken to be this form of the crystal, though it may grow in another, or be amorphous.", "method": "Plane-wave PAW DFT. rev-vdW-DF2 made the structures and vibrations, from starts that learned potentials proposed, and r²SCAN+rVV10, optB88-vdW and RPBE are single points on those structures. optB88-vdW is close kin to rev-vdW-DF2, so their agreement shows little, and RPBE has no dispersion, so it binds large fragments too weakly. A star marks what is adsorbed. Each fragment is alone in its cell on a clean face, where a film that grows is crowded and rough. Energies are electronic, with no zero-point energy unless they say so. The slab is Mo72N36, with its lowest 72 atoms held, in a cell of 1.08 nm² by 27.5 Å, with a dipole correction. Its k-mesh is 2×2 shifted for structures and 3×3 shifted for energies, which are extrapolated from a Gaussian smearing of 0.2 eV. Each energy had a search for lower electronic states. rev-vdW-DF2's also tested for a magnet, and the other methods have spin only where it found one. Free molecules and solids were relaxed in rev-vdW-DF2 too, in cells and meshes of their own, and each method has one cutoff for them and the slab. Atoms count as bonded within 1.22 times the sum of their covalent radii plus 0.1 Å, and hollows of different stacking aren't told apart. Wavenumbers are with the slab held still, so by the reduced mass the stretch of a bond to one of its atoms is too low, by up to about half where that atom is much the lighter.", "search": "The learned potential PET-MAD relaxed 40 starts, which were made by docking it at random sites. It then tried 16 changes to the lowest. Another learned potential relaxed 96 more starts. DFT relaxed 5 of the proposed structures.", "known_errors": ["Against 9 binding energies of H, O and small molecules on Ru, Rh and Ir, derived from measurements, the mean absolute error was 0.33 eV (29% of the mean size) in rev-vdW-DF2, 0.49 (43%) in r²SCAN+rVV10, 0.33 (29%) in optB88-vdW and 0.29 (25%) in RPBE. In rev-vdW-DF2, all of them were too strong. RPBE's error is mostly that of NH₃ and two alkanes, which it binds too weakly or not at all. In rev-vdW-DF2, 7 differences between them of over 0.2 eV (0.61 on average) were 25% off, and 100% had the right sign. So rev-vdW-DF2 missed our pass mark (0.2 eV and 25%, with differences under 50% off and 85% right in sign). Trends between faces are barely tested. No measured case had a halogen, a precursor or a large ligand, or was on Mo or a compound.", "A random 75 early fragments were searched again, about three times as hard and from another seed. In rev-vdW-DF2 that found a state over 0.1 eV lower (3% of a mean formation energy) in 6 of them, by at most 0.8 eV. The larger ones among them had had about 50 to 65 starts on PET-MAD, where later ones have 112."], "adsorption_energy_eV": {"reaction": "CH3Br(g) → CH3Br*", "rev-vdW-DF2": -0.86, "r²SCAN+rVV10": -0.94, "optB88-vdW": -0.9, "RPBE": -0.22, "range": "0.72 eV, 99% of their mean size (0.08 eV without RPBE)", "signs": "agree"}, "formation_energy_eV": {"reaction": "CH4(g) + HBr(g) → CH3Br* + H2(g)", "rev-vdW-DF2": -0.1, "r²SCAN+rVV10": -0.09, "optB88-vdW": -0.17, "RPBE": 0.62, "range": "0.79 eV, 322% of their mean size (0.08 eV without RPBE)", "signs": "differ, but only by RPBE's"}, "desorption": {"about": "Whole, by detailed balance with an ideal gas, assuming that every collision sticks with no barrier, on 15 sites a nm². It may react sooner. The adsorbate's atoms vibrate harmonically on a rigid slab, with imaginary modes and those under 50 cm⁻¹ raised to that, which understates the entropy of what is loosely bound.", "°C": [200, 300, 400], "rev-vdW-DF2_zero_point_change_on_adsorbing_eV": 0.01, "free_energy_of_adsorption_at_10_Pa_eV": {"rev-vdW-DF2": [0.24, 0.45, 0.66], "r²SCAN+rVV10": [0.16, 0.37, 0.58], "optB88-vdW": [0.19, 0.41, 0.62], "RPBE": [0.88, 1.1, 1.31]}, "log10_rate_constant_per_s": {"rev-vdW-DF2": [6.4, 7.9, 8.8], "r²SCAN+rVV10": [5.6, 7.1, 8.2], "optB88-vdW": [6.0, 7.4, 8.5], "RPBE": [13.3, 13.5, 13.6], "range": [7.7, 6.4, 5.4], "range_without_RPBE": [0.8, 0.8, 0.6]}}, "in_rev-vdW-DF2": {"bonded": "Br to 1 Mo", "bonds_to_the_slab_Å": {"Br5–Mo(s)": [2.66]}, "own_bonds_Å": {"C1–H2": 1.09, "C1–H3": 1.09, "C1–H4": 1.09, "C1–Br5": 2.01}, "bader_charge_e": -0.07, "bader_charges_e": {"C1": -0.04, "H2": 0.05, "H3": 0.05, "H4": 0.05, "Br5": -0.17}, "work_function_eV": {"clean": 4.15, "with_it": 3.64}, "d_band_centre_of_the_bonded_atoms_when_clean_eV": -0.35, "largest_move_of_a_slab_atom_Å": 0.06, "wavenumbers_cm-1": "35 47 59 92 106 135 461 883 889 1228 1396 1397 2969 3096 3099", "poses_and_their_eV_above_it_on_the_structures_mesh": [["Br to 1 Mo", 0.0], ["Br to 1 Mo", 0.05], ["Br to 2 Mo", 0.06]], "structure_Å": "C1 0.00 0.00 3.37; H2 1.01 0.26 3.04; H3 -0.16 0.16 4.44; H4 -0.30 -1.00 3.03; Br5 -1.22 1.28 2.40; Mo(s) -0.92 0.98 -0.22"}, "run_times": ["a search for a fragment's poses with the learned potential PET-MAD (113 atoms): 149 s on 16 vCPUs (AMD EPYC).", "relaxations with a learned potential, and not DFT (113 atoms): 13 s on one shared H100.", "rev-vdW-DF2 relaxation of a slab, 6 runs (108 to 113 atoms): 56 to 548 s each on 16 vCPUs (AMD EPYC, Intel Xeon).", "rev-vdW-DF2 single point on a slab, with a search for lower electronic states, 3 runs (108 to 113 atoms): 31 to 1,487 s each on 16 vCPUs (AMD EPYC, Intel Xeon).", "r²SCAN+rVV10 single point on a slab, with a search for lower electronic states, 2 runs (108 to 113 atoms): 227 to 508 s each on 16 vCPUs (AMD EPYC, Intel Xeon).", "optB88-vdW single point on a slab, with a search for lower electronic states, 2 runs (108 to 113 atoms): 95 to 146 s each on 16 vCPUs (Intel Xeon).", "RPBE single point on a slab, with a search for lower electronic states, 2 runs (108 to 113 atoms): 82 to 122 s each on 16 vCPUs (AMD EPYC, Intel Xeon).", "rev-vdW-DF2 force constants of an adsorbate by finite differences in the DFT code (113 atoms): 750 s on 16 vCPUs (AMD EPYC)."]}